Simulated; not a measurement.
{"formula": "Ir4Si5", "space_group": "P2_1/m", "property": "surface energy and work function", "of": {"face": "(0 0 1)", "terminations": ["Si, with Si at 1.01 Å and 2 Ir at 1.58 Å beneath it as cut", "Si, with Ir at 0.35 Å beneath it as cut"]}, "method": {"name": "r²SCAN on a slab", "program": "dft", "known_error": "In our r²SCAN tests, work functions were 0.2 eV too low on average and up to 0.7 (37 faces of 16 crystals), and five elements' mean surface energies within 21% of measurement; compounds' are untested."}, "notes": ["The surface stress is rough: in our test on one face of a metal, it went from 0.8 to 1.9 N/m with the mesh and the thickness.", "The cut breaks 23.4 Ir–Si (2.40 to 2.71 Å), 9.3 Si–Si (2.60 Å) and 4.7 Ir–Ir (2.97 Å) bonds per nm², for the two new faces together.", "The slab's two sides differ, so its energy and stress are their means, and any pair of numbers is in the order of the terminations.", "The slab is bare and stoichiometric. A learned potential (PET-OMat) chose its cut and starting positions, from which r²SCAN relaxed it, with its middle held. A reconstruction may have been missed, and no other thickness was tried.", "The values leave out spin–orbit coupling."], "caution": "The crystal's structure or ground state is in some doubt; see the notes after the results.", "values": {"mean_surface_energy_J_per_m2": 1.98, "work_function_eV": [4.3, 4.69], "mean_tensile_surface_stress_averaged_over_directions_N_per_m": -0.3, "outer_atoms_move_out_from_slab_middle_A": [{"Si": -0.19}, {"Si": -0.11}]}, "structure": {"cell": {"a": 5.912, "b": 3.622, "c": 12.376, "beta": 100.15}, "sites": [["Ir", "2e", 0.1043, 0.25, 0.2733], ["Ir", "2e", 0.2178, 0.25, 0.0489], ["Ir", "2e", 0.2948, 0.25, 0.7305], ["Ir", "2e", 0.2995, 0.25, 0.5008], ["Si", "2e", 0.0298, 0.25, 0.8583], ["Si", "2e", 0.4677, 0.25, 0.2246], ["Si", "2e", 0.4944, 0.25, 0.922], ["Si", "2e", 0.6438, 0.25, 0.6372], ["Si", "2e", 0.8917, 0.25, 0.4256]], "relaxed_in": "r²SCAN", "starting_structure": "a calculated one from the Materials Project", "slab": {"atoms": 18, "thickness_A": 12.2, "surface_cell": {"a": 3.62, "b": 5.91, "gamma": 90.0}}}, "ground_state": {"method": "r²SCAN", "program": "dft", "energy_above_hull_meV_per_atom": 0, "magnetic_order": "none"}, "notes_on_the_results": {"notes": ["Another cut of this face gives 2.08 J/m², as the mean of its two sides.", "The remaining notes are on the crystal's structure and ground state.", "Learned potentials relaxed some other structures of this formula and put them higher, and DFT didn't calculate them, so one may still be lower."]}, "run_times": {"this_property": ["The learned potential PET-OMat, first guess at the structure, which DFT may not use (18 atoms): 14 s on 4 vCPUs (AMD EPYC).", "The learned potential PET-OMat, screening and relaxations of candidate slabs, 3 runs (at most 112 atoms): from 66 s (1 face) to 7.0 min (14 faces) on 16 vCPUs (AMD EPYC), summing to 10 min.", "r²SCAN relaxation in a fixed cell, 4 runs (cell with vacuum): from 61 s (18 atoms, 70 k-points, 5 steps) to 10 min (72 atoms, 18 k-points, 6 steps) on 16 vCPUs (AMD EPYC), summing to 16 min.", "r²SCAN single point, 8 runs: from 18 s (18 atoms, 150 k-points, cell with vacuum) to 4.0 min (72 atoms, 40 k-points, cell with vacuum) on 16 vCPUs, summing to 9.1 min.", "Together these used 9.3 vCPU-hours.", "These runs were for 4 cuts of its faces together."]}}